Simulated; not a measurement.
{"title": "InCl₃(g) → InCl₂* + Cl*, at an adatom and the nearest rest atom (bare Si and bare Si) on Si(111)-2×2 with adatoms", "sort": "dissociative adsorption", "process": "epitaxy on Si from the vapour, or its doping, pretreatment or contamination", "equation": "InCl₃(g) → InCl₂* + Cl*", "surface": "Si(111)-2×2 with adatoms: one adatom over a second-layer atom (the T4 site) and one rest atom in each 2×2 unit, as a model of the clean face's larger reconstruction. It is clean. The site is an adatom and the nearest rest atom (Si and Si), which are bare. In the equation, * marks a group on the surface.", "molecules": ["indium trichloride"], "series": [{"series": "dissociative adsorption, as the reaction changes (crystal: Si; face: (111)-2×2 with adatoms; cover of the other sites: none; at an adatom and the nearest rest atom (bare Si and bare Si))", "what_changes": "the reaction", "here": "InCl₃(g) → InCl₂* + Cl*"}, {"series": "dissociative adsorption, as the crystal changes (reaction: InCl₃(g) → InCl₂* + Cl*; face: (111)-2×2 with adatoms; cover of the other sites: none; site: an adatom and the nearest rest atom)", "what_changes": "the crystal", "here": "Si, at an adatom and the nearest rest atom (bare Si and bare Si)"}], "method": {"slab": "The slab has 8 atomic layers, and was built at the bulk's r²SCAN+rVV10 lattice constants. Its lowest two layers are held, as is the underside's ending of H. The top's reconstruction and cover were chosen, and weren't tested against others. For this record DFT relaxed all but the 36 held atoms of the slab's 111 (Si₉₉H₁₂), in a periodic cell of 13.31 by 13.31 Å at 60° (1.54 nm²) that is 30 Å high.", "dft": "Plane-wave PAW DFT in our DFT code, with a cutoff of 510 eV (around which the plane waves fade out), a 2×2 mesh of k-points shifted from Γ by 0.5 and 0.5 of a step, Gaussian smearing of 0.02 eV and a dipole correction. Each gas is one molecule in a box, at the same cutoff. Structures were converged on r²SCAN+rVV10's own forces, to 0.03 eV/Å unless a doubt says otherwise, by our optimiser, in which a learned potential only chooses the next point. Each energy is then a single point with a search for lower electronic states, magnetic ones included. The values in HSE06-D3(BJ), rev-vdW-DF2 and RPBE are such single points on r²SCAN+rVV10's structures, and not those methods' own minima or saddles. RPBE has no dispersion term, so can put a state that dispersion binds, as it does a large adsorbed molecule, far too high.", "search": "Paths were searched with the potential PET-MAD (PET-MAD-S 1.6, learned from r²SCAN without spin), with D3(BJ) added. From 4 choices of reacting atoms it relaxed 80 poses with the bonds half made, tried to climb from 14 of them to saddles, and drove the bonds from 10 other starts, and found 9 paths, repeats included. The choices were of these sorts: InCl₂ goes to the Si adatom and Cl to the Si rest atom; InCl₂ goes to the Si rest atom and Cl to the Si adatom. One of the lowest paths was then tried in DFT. A lower path, or another reaction altogether, may exist. Any barrier between the gas and the path's start wasn't searched for in DFT.", "zero_point_terms": "They are harmonic, from the vibrations of 13 atoms at and around the reacting bonds, with all the others held. Each is for r²SCAN+rVV10's own states, and needn't suit a method whose value is between others."}, "known_errors": ["This sort of step missed our check against measurements. Against 3 measured activation energies of hydrides' and HCl's sticking on Si(001) and Ge(001), with zero-point terms added and the lowest of our mechanisms for each, r²SCAN+rVV10 was off by 0.33 eV on average (98% of their mean size), and too low in each. On the same structures the error was 0.26 eV (77%) in HSE06-D3(BJ), 0.21 eV (62%) in rev-vdW-DF2, 0.19 eV (57%) in RPBE. An apparent activation energy of sticking is only a rough measure of the saddle's energy from the gas.", "In 94 random steps of this kind, a second search with two to four times the tries found a path more than 0.1 eV lower, or one with no barrier, in 6, where barriers averaged 1.0 eV. Six slower ones hadn't ended, and neither search can find a mechanism that wasn't among its routes.", "On our structures, mostly of non-metals, VASP's single points repeated 133 of r²SCAN+rVV10's barriers to 0.008 eV on average (1% of their mean size), and 159 reaction energies to 0.012 eV (1%). A finer k-mesh moved such values by under 0.01 eV on average (under 1%), and by 0.17 eV at most.", "Energies are electronic ones, extrapolated to no smearing, with no zero-point, thermal or entropy terms and no spin–orbit coupling. They hold for this slab and coverage, and the slab's size wasn't varied for this case."], "reacting_bonds": {"site_and_mechanism": "InCl₂ goes to the Si rest atom and Cl to the Si adatom", "bonds_to_form": ["In112–Si3", "Cl113–Si110"], "bonds_to_break": ["In112–Cl113"]}, "outcome": "No barrier was found along this path. DFT followed it downhill to the reacted state. It starts 0.59 eV below the reactants apart, with the gas's nearest atom 3.5 Å from one of the surface's.", "values": [{"quantity": "barrier from the path's start to its end", "definition": "No saddle was found, in r²SCAN+rVV10. The other methods didn't test that.", "eV": {"r²SCAN+rVV10": 0.0}}, {"quantity": "reaction energy", "definition": "The energy of the path's end less that of the reactants apart. It's negative where the step releases energy. The product is the minimum in which this path ends, and may not be the lowest.", "eV": {"r²SCAN+rVV10": -2.73, "HSE06-D3(BJ)": -3.05, "rev-vdW-DF2": -2.55, "RPBE": -1.92}, "agreement": "The slab's 3 methods with dispersion agree on the sign, and span 0.50 eV, or 18% of r²SCAN+rVV10's value. RPBE, without dispersion, has the same sign as r²SCAN+rVV10.", "zero_point_term_to_add_eV": {"r²SCAN+rVV10": 0.05}}], "states": {"about": "All of these are r²SCAN+rVV10's, unless a key names another method. An atom's number is its place in the cell, and a bonded neighbour is any atom within about 1.3 times the sum of the covalent radii, which at a saddle can be a mere contact. Energies count from the surface before the step, with any arriving gas far away. Bader's charges are left out where their basins were doubtful, and on a slab with covalent bonds between like atoms, where their signs can mislead. Löwdin's are on another scale, and are too positive by the electrons that their orbitals miss, as their mean shows. A slab's gap and edges are those of the whole thin slab at its k-points, surface states and underside included, so they aren't the material's own. Those points omit Γ, so they can overstate even the slab's gap, and serve only to compare states. Where a molecule has no bound empty level, its LUMO is a state of its box. The dipole is the whole cell's, and is positive where its positive end is on top.", "in_order": [{"state": "the surface before the step", "is": "a minimum", "bonded_neighbours_Å": {"Si3": "Si15 2.35, Si17 2.35, Si14 2.35", "Si110": "Si16 2.40, Si2 2.46, Si4 2.47, Si6 2.47"}, "loewdin_charges_e": {"Si3": -0.18, "Si110": 0.15, "mean of all atoms": 0.04}, "gap_eV": {"r²SCAN+rVV10": 0.8, "HSE06-D3(BJ)": 1.12}, "band_edges_from_the_vacuum_eV": {"r²SCAN+rVV10": {"highest_filled": -5.12, "lowest_empty": -4.32}, "HSE06-D3(BJ)": {"highest_filled": -5.25, "lowest_empty": -4.12}}, "dipole_e_Å": -0.23}, {"state": "the arriving gas", "is": "a molecule of InCl₃", "lengths_Å": {"In112–Cl113": 2.3}, "bonded_neighbours_Å": {"In112": "Cl115 2.30, Cl114 2.30, Cl113 2.30", "Cl113": "In112 2.30"}, "loewdin_charges_e": {"In112": 1.04, "Cl113": -0.29, "mean of all atoms": 0.04}, "homo_lumo_gap_eV": {"r²SCAN+rVV10": 4.79, "HSE06-D3(BJ)": 5.73}}, {"state": "the path's start", "is": "no minimum, but the point from which DFT's free relaxation began, as the potential's search placed it", "energy_eV": -0.59, "lengths_Å": {"In112–Si3": 3.99, "Cl113–Si110": 3.49, "In112–Cl113": 2.34}}, {"state": "the path's end", "is": "a minimum", "energy_eV": -2.73, "lengths_Å": {"In112–Si3": 2.55, "Cl113–Si110": 2.07, "In112–Cl113": 4.15}, "bonded_neighbours_Å": {"Si3": "Si17 2.33, Si14 2.33, Si15 2.34, In112 2.55", "Si110": "Cl113 2.07, Si6 2.45, Si2 2.45, Si4 2.48, Si16 2.64", "In112": "Cl115 2.34, Cl114 2.34, Si3 2.55", "Cl113": "Si110 2.07"}, "loewdin_charges_e": {"Si3": -0.06, "Si110": 0.39, "In112": 0.72, "Cl113": -0.2, "mean of all atoms": 0.04}, "gap_eV": {"r²SCAN+rVV10": 0.71, "HSE06-D3(BJ)": 1.02}, "dipole_e_Å": -0.76}]}, "structures": {"about": "Positions in Å of the reacting groups and the atoms that hold them, with the vacuum along +z. The slab is periodic in its plane, so two bonded atoms may be printed a cell apart. The minima and saddles are r²SCAN+rVV10's.", "the path's start": "Si2 8.96 0.07 17.61; Si3 5.59 1.87 18.26; Si4 12.11 1.90 17.60; Si6 8.96 3.72 17.62; Si14 6.61 0.08 17.10; Si15 3.49 1.90 17.13; Si16 10.00 1.90 16.47; Si17 6.60 3.70 17.13; Si110 9.99 1.90 18.90; In112 6.34 1.11 22.10; Cl113 8.52 1.94 22.06; Cl114 6.13 -1.20 21.92; Cl115 4.81 2.22 23.44", "the path's end": "Si2 9.00 0.16 17.64; Si3 5.56 1.92 17.69; Si4 11.99 1.92 17.67; Si6 9.00 3.69 17.64; Si14 6.69 0.00 17.00; Si15 3.33 1.92 17.01; Si16 9.99 1.92 16.41; Si17 6.69 3.85 17.00; Si110 9.94 1.92 19.05; In112 5.71 1.94 20.23; Cl113 9.75 1.92 21.12; Cl114 5.54 -0.01 21.53; Cl115 5.85 3.90 21.49"}, "run_times": ["relaxations with the learned potential PET-MAD and D3(BJ) (111 atoms): 31 s on 8 vCPUs (AMD EPYC).", "search for the step's paths with the learned potential PET-MAD and D3(BJ) (115 atoms): 757 s on 16 vCPUs (AMD EPYC).", "r²SCAN+rVV10 relaxation in our DFT code, with the learned potential PET-MAD choosing the steps, 2 runs (111 to 115 atoms): 46 to 466 s each on 16 vCPUs (AMD EPYC, Intel Xeon).", "r²SCAN+rVV10 single point in our DFT code, with a search for lower electronic states, 4 runs (111 to 115 atoms): 126 to 314 s each on 16 vCPUs (AMD EPYC).", "r²SCAN+rVV10 relaxation of a molecule in our DFT code, with the learned potential PET-MAD choosing the steps (4 atoms): 26 s on 8 vCPUs (AMD EPYC).", "r²SCAN+rVV10 single point of a molecule in our DFT code, with a search for lower electronic states (4 atoms): 24 s on 8 vCPUs (AMD EPYC).", "r²SCAN+rVV10 search for saddles and their ends in our DFT code, with the learned potential PET-MAD choosing the steps (115 atoms): 792 s on 16 vCPUs (Intel Xeon).", "rev-vdW-DF2 single point of a molecule in our DFT code, with a search for lower electronic states (4 atoms): 22 s on 8 vCPUs (AMD EPYC).", "RPBE single point of a molecule in our DFT code, with a search for lower electronic states (4 atoms): 12 s on 8 vCPUs (AMD EPYC).", "HSE06-D3(BJ) single point of a molecule in our DFT code, with a search for lower electronic states (4 atoms): 26 s on 8 vCPUs (AMD EPYC).", "rev-vdW-DF2 single point in our DFT code, with a search for lower electronic states, 2 runs (111 to 115 atoms): 88 to 299 s each on 16 vCPUs (AMD EPYC, Intel Xeon).", "RPBE single point in our DFT code, with a search for lower electronic states, 2 runs (111 to 115 atoms): 73 to 330 s each on 16 vCPUs (AMD EPYC, Intel Xeon).", "HSE06-D3(BJ) single point in our DFT code, with a search for lower electronic states (111 atoms): 20 s on one H200.", "HSE06-D3(BJ) single point in our DFT code, with a search for lower electronic states (115 atoms): 20 s on one H100.", "r²SCAN+rVV10 force constants by finite differences in our DFT code, 2 runs (111 to 115 atoms): 598 to 919 s each on 16 vCPUs (AMD EPYC).", "r²SCAN+rVV10 force constants by finite differences in our DFT code (4 atoms): 139 s on 8 vCPUs (Intel Xeon)."]}